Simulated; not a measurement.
{"formula": "Pd2TiIn", "space_group": "P6_3/mmc", "property": "Bader charges", "method": {"name": "r²SCAN, with Bader's analysis of the density", "program": "our DFT code", "known_error": "In our tests on over 100 crystals, our DFT code's and VASP's mean charges of an element differed by 0.01 e in the median, and by about 0.3 e at most, in perchlorates, where our DFT code's match a calculation with all the electrons."}, "notes": ["A Bader charge is not an oxidation state: in a salt it's usually smaller, and in an alloy it also counts how the atoms share the space.", "Our own script averages the atoms' charges, and gives any maximum of the density on a bond between two like atoms of a non-metal or metalloid to those atoms.", "Electrons between the atoms, as in an electride, count as an atom's unless the density has a maximum there."], "structure": {"cell": {"a": 4.395, "c": 8.264}, "sites": [["Pd", "4f", "1/3", "2/3", 0.585], ["Ti", "2a", 0, 0, 0], ["In", "2c", "1/3", "2/3", 0.25]], "relaxed_in": "r²SCAN", "starting_structure": "a calculated one from the Open Quantum Materials Database"}, "values": {"mean_charges_e": {"Pd": -0.93, "Ti": 1.48, "In": 0.39}, "mean_basin_volumes_Å3": {"Pd": 19.6, "Ti": 11.1, "In": 18.8}}, "ground_state": {"method": "r²SCAN", "program": "our DFT code", "energy_above_hull_meV_per_atom": 62, "magnetic_order": "none"}, "notes_on_the_results": {"notes": ["The remaining notes are on the crystal's structure and ground state.", "The crystal lies 62 meV per atom above another structure of this formula, one from the Materials Project in space group Fm-3m."]}, "run_times": {"this_property": ["Our DFT code, r²SCAN single point with Bader charges (8 atoms, 726 k-points): 22 s on 4 vCPUs (Intel Xeon)."]}}